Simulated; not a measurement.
{"formula": "C2H3Cl3", "space_group": "Pnma", "property": "orbital make-up of the electronic states", "method": {"name": "r²SCAN+rVV10, with Löwdin's projections of the states", "program": "our DFT code", "known_error": "In our tests on 61 crystals, our DFT code and VASP agreed within 0.05 eV on a centre and 1 point on a share nine times in ten, but another choice of orbitals often changes a share by 10 to 60% of itself, and typically moves a centre by 0.1 eV, or by 0.3 for an early metal's d and 0.7 for a metal's p."}, "notes": ["Our DFT code projects the states on free atoms' orbitals, made orthogonal by Löwdin's method, and our own script averages over energy, so counts and shares are approximate.", "A shell's centre is the mean energy of the middle 80% of its filled states, over all its element's atoms, and its marks are the means around their 10% and 90% points. Its count includes its share of the bonds, so a formally empty shell has one too.", "Energies are from the valence-band top, and states are counted down to −12 eV, or −17 for C 2p and Cl 3p. A shell may have gaps between its marks, so its centre is a mean and needn't be a level. Weight in a distant band can pull a mark far out, and the centre too.", "The shares of the highest filled and the lowest empty state are means over any states that are degenerate with them. Those within 0.3 eV can differ, since a flatter band nearby can outweigh that state.", "The remaining notes are on the crystal's structure and ground state.", "In a crystal of molecules, the gap in r²SCAN+rVV10 was typically 35 to 45% narrower than by G₀W₀ in our tests."], "caution": "Some of these results are doubtful; see the notes after them.", "structure": {"cell": {"a": 11.261, "b": 7.701, "c": 5.705}, "sites": [["C", "4c", 0.0479, 0.25, 0.2228], ["C", "4c", 0.4163, 0.25, 0.3198], ["H", "4c", 0.0645, 0.25, 0.4111], ["H", "8d", 0.0871, 0.1344, 0.1446], ["Cl", "4c", 0.3851, 0.25, 0.6277], ["Cl", "8d", 0.1513, 0.5616, 0.6933]], "relaxed_in": "r²SCAN+rVV10", "starting_structure": "a measured one from the Crystallography Open Database"}, "values": {"filled_shells": {"C 2p": {"electrons_per_atom": 3.0, "centre_eV": null, "lower_mark_eV": null, "upper_mark_eV": -2.2}, "H 1s": {"electrons_per_atom": 0.6, "centre_eV": -3.71, "lower_mark_eV": -7.2, "upper_mark_eV": -2.0}, "Cl 3p": {"electrons_per_atom": 5.1, "centre_eV": -1.69, "lower_mark_eV": -5.6, "upper_mark_eV": -0.3}}, "shares_within_0.3_eV_of_the_valence_band_top_percent": {"Cl 3p": 99}, "shares_within_0.3_eV_of_the_conduction_band_bottom_percent": {"Cl 3p": 43, "C 2p": 13, "H 1s": 2, "the rest": 43}, "shares_of_the_highest_filled_state_percent": {"Cl 3p": 100}, "shares_of_the_lowest_empty_state_percent": {"Cl 3p": 42, "C 2p": 12, "H 1s": 2, "the rest": 44}}, "ground_state": {"method": "r²SCAN+rVV10", "program": "our DFT code", "energy_above_hull_meV_per_atom": 167, "magnetic_order": "none"}, "notes_on_the_results": {"notes": ["Part of C 2p lies far down, among the s bands, which pull its lower mark down to −13.0 eV, and can pull its centre too, which comes out at −5.03 eV, so neither is given as a value.", "The rest of the states lies in shells that aren't named, such as most elements' outer s, or in no orbital, as between the atoms. At the conduction-band bottom it is so large that the named shells are a poor description.", "The remaining notes are on the crystal's structure and ground state.", "Its volume ends 9% smaller than in the measured structure from which it began. The calculation leaves out thermal and zero-point expansion.", "Another structure of this formula, a measured one (COD 7103362) in space group P2_1/c, made of separate C₂H₃Cl₃ molecules whose atoms are bonded differently, lies 22 meV per atom below the crystal."]}, "run_times": {"this_property": ["Our DFT code, r²SCAN+rVV10 single point with density of states (32 atoms, 60 k-points, 400-point k-mesh for the density of states): 81 s on 16 vCPUs (Intel Xeon)."]}}